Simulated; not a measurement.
{"title": "SiH₄ leaving (*Si)SiH₃, with a neighbour's H, on Si(100)-(2×1), with one H on each dimer atom (after 2 H₂)", "sort": "elimination of a saturated product", "process": "chemical etching, by neutral molecules or atoms in a vacuum, with no ions, light or solvent", "equation": "(*Si)SiH₃ + *Si–H → *Si–*Si + SiH₄(g), where the two that stay were already bonded before the step", "notation": "A star marks an atom that is bound to the rest of the solid, a dot a dangling bond, and (g) one molecule or atom in the gas.", "surface": "Si(100)-(2×1), with one H on each dimer atom. The surface had already been through (*Si)₂(*SiH)SiH + H₂(g) → (*Si)₂SiH₂ + *SiH₂. Then came (*Si)₂SiH₂ + H₂(g) → (*Si)SiH₃ + *SiH. Each earlier step gave the lowest such product that a search found, whatever its barrier.", "series": [{"series": "A surface atom takes a neighbour's end group (the atom's end groups: H₃; the atom's bonds to the solid: 1; the earlier steps: 2 × H₂; the group that moves: H)", "what_changes": "the surface and its site", "here": "Si(100)-(2×1), with one H on each dimer atom; site 1; (*Si)SiH₃"}], "method": {"slab": "The slab was cut from the bulk crystal, with 7 atomic layers and an H-capped back. The lowest 2 layers and their H are held. For this record DFT relaxed all but the 32 held atoms of the slab's 84 (Si₅₆H₂₈), in a periodic cell of 10.87 by 10.87 Å at 90° (1.18 nm²) that is 25 Å high.", "dft": "Plane-wave PAW DFT in our DFT code, with a cutoff of 510 eV (around which the plane waves fade out), a 2×2 mesh of k-points shifted from Γ by 0.5 and 0.5 of a step, Gaussian smearing of 0.01 eV and a dipole correction. Each gas is one molecule in a box, at the same cutoff. Structures were converged on r²SCAN+rVV10's own forces, to 0.03 eV/Å unless a doubt says otherwise, by our optimiser, in which a learned potential only chooses the next point. Each energy is then a single point with a search for lower electronic states, magnetic ones included. The values in HSE06-D3(BJ), rev-vdW-DF2 and RPBE are such single points on r²SCAN+rVV10's structures, and not those methods' own minima or saddles. RPBE has no dispersion term, so can put a state that dispersion binds, as it does a large adsorbed molecule, far too high. VASP 6.6.1 repeated r²SCAN+rVV10's single points, with its own PAW datasets and a cutoff of 600 eV.", "search": "Paths were searched with the potential PET-MAD (PET-MAD-S 1.6, learned from r²SCAN without spin), with D3(BJ) added. From 3 choices of reacting atoms it relaxed 100 poses with the bonds half made, tried to climb from 6 of them to saddles, and drove the bonds from 10 other starts, and found 11 paths, repeats included. 3 of the lowest paths were then tried in DFT. The record gives the lowest, preferring those without side reactions. Each saddle has a negative curvature in DFT, and was followed down on both sides. A lower path, or another reaction altogether, may exist. Beside those counts, a second search from 24 new starts, with another learned potential, offered DFT no further path. The lowest product was also sought by a second search, from new starts.", "clusters": "A value “on a cluster” is the slab's in HSE06-D3(BJ), plus the named method's less HSE06-D3(BJ)'s on H16Si8, which is cut from each structure around the reacting atoms, with H on its 11 cut bonds. A gas is its own cluster. Those runs are our DFT code's, all-electron and scalar-relativistic, with the functionals in x2c-TZVPPall with added diffuse functions, and with no counterpoise correction. CCSD(T) is on restricted Hartree–Fock orbitals, with a frozen core and frozen natural orbitals, in x2c-TZVPPall, and MP2 adds the step to x2c-QZVPPall with diffuse functions, without extrapolating. Whatever the cluster leaves out, such as most of a molecule's binding by dispersion, stays the hybrid's. As a test of the cut, the change from r²SCAN+rVV10 to HSE06-D3(BJ) in the barrier differs by 0.02 eV between cluster and slab, or 1% of that value. The lowest product has a cluster of its own, around its reacting atoms and any other changed bonds, which is cut from the surface before the step too. No test of that cut is given.", "zero_point_terms": "They are harmonic, from the vibrations of 12 atoms at and around the reacting bonds, with all the others held."}, "known_errors": ["Against seven measured activation energies of eliminations from silanes, halodisilanes and germanes in the gas, r²SCAN+rVV10 with zero-point terms was off by 0.18 eV on average (8%), and missed our mark on the changes between like reactions (0.28 eV off, or about 100% of their mean size). On those molecules ωB97M-V (7%) and CCSD(T) (5%) met our marks. Taking SiF₂, SiCl₂, GeCl₂ or GeBr₂ out of a whole dimer on a perfect (100) terrace needed about twice the energy that their measured desorption temperatures imply (2.1 eV or 93% more, for an assumed prefactor of 10¹⁴ per second), which missed our mark, so a real face probably loses them by another route.", "In a random 44 steps with a whole barrier, a harder search from another seed moved that by a mean 0.04 eV (3%), and lowered no highest saddle by over 0.05 eV, but in two it found only a barrier 0.3 or 0.5 eV (5 or 48%) higher. Of eight with a partial or stray path, it lowered one by 1.05 eV (75% of those barriers' mean). Of 11 with no barrier, it gave a saddle in one. ", "Energies are electronic ones, extrapolated to no smearing, with no zero-point, thermal or entropy terms and no spin–orbit coupling. They hold for this slab and coverage, and the slab's size wasn't varied for this case.", "A surface that earlier steps prepared may not be in its lowest form. ", "The earlier steps leave the group in a pit, where its neighbours' new atoms can press on it, and its leaving relieves that strain. "], "doubts": ["This is the flat monohydride, whereas a wafer that was last cleaned in HF is rougher and richer in H.", "Some of these results are doubtful; see the notes after them."], "reacting_bonds": {"mechanism_searched": "The reacting Si atom takes H from a nearby atom, and leaves. The two atoms that lose a bond are free to join.", "site_and_mechanism": "from a nearby atom", "bonds_to_form": ["Si49–H80"], "bonds_to_break": ["Si56–H80", "Si49–Si48"], "pairs_that_the_search_drew_together": ["Si56–Si48"]}, "outcome": "One saddle was found on the path.", "values": [{"quantity": "barrier", "definition": "The energy of the saddle less that of the surface before the step.", "eV": {"r²SCAN+rVV10": 2.0, "CCSD(T) on a cluster": 2.17, "HSE06-D3(BJ)": 2.01, "rev-vdW-DF2": 1.89, "RPBE": 1.73, "ωB97M-V on a cluster": 2.1, "r²SCAN+rVV10 in VASP": 2.01}, "agreement": "The slab's 3 methods with dispersion span 0.12 eV, or 6% of r²SCAN+rVV10's value.", "zero_point_term_to_add_eV": {"r²SCAN+rVV10": -0.05}}, {"quantity": "reverse barrier", "definition": "The energy of the saddle less that of the path's end.", "eV": {"r²SCAN+rVV10": 0.27, "CCSD(T) on a cluster": 0.42, "HSE06-D3(BJ)": 0.31, "rev-vdW-DF2": 0.35, "RPBE": 0.42, "ωB97M-V on a cluster": 0.4, "r²SCAN+rVV10 in VASP": 0.27}, "agreement": "The slab's 3 methods with dispersion span 0.08 eV, or 30% of r²SCAN+rVV10's value.", "zero_point_term_to_add_eV": {"r²SCAN+rVV10": -0.01}}, {"quantity": "reaction energy", "definition": "The energy of the products apart less that of the surface before the step. It's negative where the step releases energy. The surface after is the lowest of 2 relaxed forms.", "eV": {"r²SCAN+rVV10": 1.8, "CCSD(T) on a cluster": 1.8, "HSE06-D3(BJ)": 1.96, "rev-vdW-DF2": 1.6, "RPBE": 0.95, "ωB97M-V on a cluster": 1.9, "r²SCAN+rVV10 in VASP": 1.82}, "agreement": "The slab's 3 methods with dispersion agree on the sign, and span 0.36 eV, or 20% of r²SCAN+rVV10's value. RPBE, without dispersion, has the same sign as r²SCAN+rVV10.", "zero_point_term_to_add_eV": {"r²SCAN+rVV10": -0.07}}, {"quantity": "reaction energy to the lowest product found", "definition": "The energy with the H taken from Si41 in place of Si56, to the lowest product of a separate search over sites and conformers, which a learned potential proposed and DFT relaxed. No path to that product was calculated. This case's series take this value. Its route or site: from a nearby atom. In it Si41 is bonded to Si37, Si34 and Si50; Si48 is bonded to Si36, Si33 and Si56.", "eV": {"r²SCAN+rVV10": 1.63, "CCSD(T) on a cluster": 1.71, "HSE06-D3(BJ)": 1.81, "rev-vdW-DF2": 1.4, "RPBE": 0.73, "ωB97M-V on a cluster": 1.9, "r²SCAN+rVV10 in VASP": 1.67}, "agreement": "The slab's 3 methods with dispersion agree on the sign, and span 0.41 eV, or 25% of r²SCAN+rVV10's value. RPBE, without dispersion, has the same sign as r²SCAN+rVV10."}, {"quantity": "reaction energy before anything leaves", "definition": "The energy of the path's end less that of the surface before the step.", "eV": {"r²SCAN+rVV10": 1.73, "CCSD(T) on a cluster": 1.75, "HSE06-D3(BJ)": 1.7, "rev-vdW-DF2": 1.54, "RPBE": 1.31, "ωB97M-V on a cluster": 1.71, "r²SCAN+rVV10 in VASP": 1.74}, "agreement": "The slab's 3 methods with dispersion agree on the sign, and span 0.19 eV, or 11% of r²SCAN+rVV10's value. RPBE, without dispersion, has the same sign as r²SCAN+rVV10.", "zero_point_term_to_add_eV": {"r²SCAN+rVV10": -0.05}}, {"quantity": "desorption energy of what leaves", "definition": "The energy of the products apart less that of the path's end. It includes the surface's relaxation afterwards, and no barrier to it was searched for. In r²SCAN+rVV10 its surface after the step lies 0.17 eV above the lowest product found, so a better way to the gas may need up to that much less.", "eV": {"r²SCAN+rVV10": 0.07, "CCSD(T) on a cluster": 0.05, "HSE06-D3(BJ)": 0.25, "rev-vdW-DF2": 0.06, "RPBE": -0.36, "ωB97M-V on a cluster": 0.19, "r²SCAN+rVV10 in VASP": 0.08}, "agreement": "The slab's 3 methods with dispersion agree on the sign, and span 0.19 eV. RPBE, without dispersion, has the opposite sign to r²SCAN+rVV10.", "zero_point_term_to_add_eV": {"r²SCAN+rVV10": -0.03}}], "rate_constants": {"about": "log₁₀ of rates in s⁻¹ over one saddle at one site, by harmonic transition-state theory. Each takes its method's energies, and r²SCAN+rVV10's quantum vibrations of the atoms that the zero-point terms cover, with those under 50 cm⁻¹ raised to that. The spread is that of the methods with dispersion. It isn't the whole error, since tunnelling, other paths, anharmonic motion and the other atoms' entropy are left out. None is given where a barrier is too low for the theory, or from a molecule that the method binds by under 3kT. They haven't been checked against measurements, and aren't rates of growth or etching.", "tables": [{"of": "From the surface before the step over the saddle.", "rates": [{"celsius": 25, "log10_per_second": {"r²SCAN+rVV10": -19.9, "CCSD(T) on a cluster": -22.7, "HSE06-D3(BJ)": -20.1, "rev-vdW-DF2": -18.1, "RPBE": -15.3, "ωB97M-V on a cluster": -21.7}, "spread_in_decades": 4.6}, {"celsius": 250, "log10_per_second": {"r²SCAN+rVV10": -5.6, "CCSD(T) on a cluster": -7.2, "HSE06-D3(BJ)": -5.7, "rev-vdW-DF2": -4.6, "RPBE": -3.0, "ωB97M-V on a cluster": -6.6}, "spread_in_decades": 2.6}, {"celsius": 600, "log10_per_second": {"r²SCAN+rVV10": 2.0, "CCSD(T) on a cluster": 1.1, "HSE06-D3(BJ)": 2.0, "rev-vdW-DF2": 2.7, "RPBE": 3.6, "ωB97M-V on a cluster": 1.4}, "spread_in_decades": 1.6}]}, {"of": "Backwards from the path's end over the saddle.", "rates": [{"celsius": 25, "log10_per_second": {"r²SCAN+rVV10": null, "CCSD(T) on a cluster": null, "HSE06-D3(BJ)": 6.5, "rev-vdW-DF2": null, "RPBE": null, "ωB97M-V on a cluster": 5.0}}, {"celsius": 250, "log10_per_second": {"r²SCAN+rVV10": null, "CCSD(T) on a cluster": null, "HSE06-D3(BJ)": 8.6, "rev-vdW-DF2": null, "RPBE": null, "ωB97M-V on a cluster": 7.7}}]}]}, "notes": ["HSE06-D3(BJ)'s values, and those on a cluster that build on them, are less sure, since the program warned of the saddle and the path's end (dispersion reference change)."], "states": {"about": "All of these are r²SCAN+rVV10's, unless a key names another method. An atom's number is its place in the cell, and a bonded neighbour is any atom within about 1.3 times the sum of the covalent radii, which at a saddle can be a mere contact. Energies count from the surface before the step, with any arriving gas far away. An imaginary wavenumber is from DFT's curvature along a direction that the optimiser's model gave, so its size is a lower limit. Stiff vibrations are the harmonic ones above 1300 cm⁻¹, of the atoms around the reacting bonds alone. Bader's charges are left out where their basins were doubtful, and on a slab with covalent bonds between like atoms, where their signs can mislead. Löwdin's are on another scale, and are too positive by the electrons that their orbitals miss, as their mean shows. A slab's gap and edges are those of the whole thin slab at its k-points, surface states and underside included, so they aren't the material's own. Those points omit Γ, so they can overstate even the slab's gap, and serve only to compare states. Where a molecule has no bound empty level, its LUMO is a state of its box. The dipole is the whole cell's, and is positive where its positive end is on top.", "in_order": [{"state": "the surface before the step", "is": "a minimum", "energy_eV": 0.0, "lengths_Å": {"Si49–H80": 3.3, "Si56–H80": 1.49, "Si49–Si48": 2.35, "Si56–Si48": 2.35}, "stiff_vibrations_per_cm": [2152, 2160, 2167, 2193, 2211], "bonded_neighbours_Å": {"Si48": "Si49 2.35, Si56 2.35, Si33 2.37, Si36 2.38", "Si49": "H81 1.49, H83 1.49, H73 1.49, Si48 2.35", "Si56": "H80 1.49, Si47 2.33, Si48 2.35, Si51 2.41", "H80": "Si56 1.49"}, "loewdin_charges_e": {"Si48": -0.01, "Si49": 0.4, "Si56": 0.15, "H80": -0.05, "mean of all atoms": 0.04}, "gap_eV": {"r²SCAN+rVV10": 1.8, "HSE06-D3(BJ)": 2.24}, "band_edges_from_the_vacuum_eV": {"r²SCAN+rVV10": {"highest_filled": -5.29, "lowest_empty": -3.48}, "HSE06-D3(BJ)": {"highest_filled": -5.53, "lowest_empty": -3.29}}, "dipole_e_Å": 0.01}, {"state": "the path's start", "is": "a minimum", "energy_eV": 0.0, "lengths_Å": {"Si49–H80": 3.29, "Si56–H80": 1.49, "Si49–Si48": 2.35, "Si56–Si48": 2.35}}, {"state": "the saddle", "is": "a saddle", "energy_eV": 2.0, "lengths_Å": {"Si49–H80": 1.7, "Si56–H80": 1.61, "Si49–Si48": 2.77, "Si56–Si48": 2.32}, "angles_deg": {"Si56–H80–Si49": 109, "Si48–Si49–H80": 84}, "imaginary_wavenumber_per_cm": 181, "stiff_vibrations_per_cm": [1705, 2094, 2154, 2177, 2235], "bonded_neighbours_Å": {"Si48": "Si56 2.32, Si36 2.35, Si33 2.37, Si49 2.77", "Si49": "H81 1.48, H83 1.48, H73 1.50, H80 1.70, Si56 2.70, Si48 2.77", "Si56": "H80 1.61, Si47 2.32, Si48 2.32, Si51 2.40, Si49 2.70", "H80": "Si56 1.61, Si49 1.70"}, "loewdin_charges_e": {"Si48": -0.21, "Si49": 0.65, "Si56": 0.21, "H80": -0.04, "mean of all atoms": 0.04}, "gap_eV": {"r²SCAN+rVV10": 1.25, "HSE06-D3(BJ)": 1.64}, "dipole_e_Å": 0.17}, {"state": "the path's end", "is": "a minimum", "energy_eV": 1.73, "lengths_Å": {"Si49–H80": 1.52, "Si56–H80": 2.1, "Si49–Si48": 3.73, "Si56–Si48": 2.26}, "stiff_vibrations_per_cm": [1972, 2149, 2211, 2253, 2268], "bonded_neighbours_Å": {"Si48": "Si56 2.26, Si36 2.37, Si33 2.38", "Si49": "H81 1.48, H83 1.48, H73 1.49, H80 1.52", "Si56": "Si48 2.26, Si47 2.30, Si51 2.39", "H80": "Si49 1.52"}, "loewdin_charges_e": {"Si48": -0.17, "Si49": 0.61, "Si56": 0.2, "H80": -0.09, "mean of all atoms": 0.04}, "gap_eV": {"r²SCAN+rVV10": 1.06, "HSE06-D3(BJ)": 1.44}, "dipole_e_Å": 0.28}, {"state": "the surface after the step", "is": "a minimum", "lengths_Å": {"Si56–Si48": 2.26}, "stiff_vibrations_per_cm": [2151], "bonded_neighbours_Å": {"Si48": "Si56 2.26, Si36 2.30, Si33 2.36", "Si56": "Si48 2.26, Si47 2.39, Si51 2.42"}, "loewdin_charges_e": {"Si48": 0.15, "Si56": -0.1, "mean of all atoms": 0.04}, "gap_eV": {"r²SCAN+rVV10": 1.17, "HSE06-D3(BJ)": 1.55}, "band_edges_from_the_vacuum_eV": {"r²SCAN+rVV10": {"highest_filled": -5.28, "lowest_empty": -4.11}, "HSE06-D3(BJ)": {"highest_filled": -5.47, "lowest_empty": -3.92}}, "dipole_e_Å": -0.08}, {"state": "the leaving gas", "is": "a molecule of SiH₄", "lengths_Å": {"Si49–H80": 1.48}, "stiff_vibrations_per_cm": [2237, 2242, 2242, 2242], "bonded_neighbours_Å": {"Si49": "H73 1.48, H83 1.48, H80 1.48, H81 1.48", "H80": "Si49 1.48"}, "loewdin_charges_e": {"Si49": 0.56, "H80": -0.08, "mean of all atoms": 0.05}, "homo_lumo_gap_eV": {"r²SCAN+rVV10": 8.8, "HSE06-D3(BJ)": 8.98}}]}, "structures": {"about": "Positions in Å of the reacting groups and the atoms that hold them, with the vacuum along +z. The minima and saddles are r²SCAN+rVV10's. The slab is periodic in its plane, so two bonded atoms may be printed a cell apart.", "the path's start": "Si33 -0.06 5.41 12.45; Si36 2.77 2.82 12.37; Si47 -1.32 1.23 13.69; Si48 1.29 4.01 13.80; Si49 1.55 5.36 15.71; Si51 2.20 0.48 14.94; Si56 0.44 2.13 14.92; H73 0.21 5.22 16.36; H80 0.07 2.49 16.33; H81 2.59 4.89 16.67; H83 1.73 6.81 15.44", "the saddle": "Si33 0.01 5.39 12.48; Si36 2.75 2.78 12.31; Si47 -1.37 1.25 13.69; Si48 1.53 4.13 13.80; Si49 0.81 4.12 16.47; Si51 2.24 0.51 14.90; Si56 0.55 2.19 14.60; H73 0.09 3.80 17.76; H80 0.22 2.56 16.13; H81 2.23 4.20 16.86; H83 0.08 5.31 15.96", "the path's end": "Si33 0.01 5.40 12.47; Si36 2.73 2.76 12.34; Si47 -1.36 1.27 13.70; Si48 1.54 4.17 13.82; Si49 0.37 3.66 17.32; Si51 2.23 0.51 14.89; Si56 0.61 2.21 14.45; H73 -0.26 3.43 18.65; H80 -0.01 2.48 16.43; H81 1.84 3.67 17.42; H83 -0.16 4.88 16.68"}, "notes_on_the_results": {"doubts": ["Another proposed path, which might be lower, came to nothing in DFT. It reacted in another way first."]}, "run_times": ["search for the lowest product with the learned potential PET-MAD and D3(BJ), 3 runs (82 to 84 atoms): 128 to 166 s each on 16 vCPUs (AMD EPYC, Intel Xeon).", "r²SCAN+rVV10 relaxation in our DFT code, with the learned potential PET-MAD choosing the steps, 9 runs (79 to 84 atoms): 22 to 168 s each on 16 vCPUs (AMD EPYC, Intel Xeon).", "r²SCAN+rVV10 single point in our DFT code, with a search for lower electronic states, 13 runs (79 to 84 atoms): 38 to 227 s each on 16 vCPUs (AMD EPYC, Intel Xeon, Intel Xeon 6975P-C).", "r²SCAN+rVV10 relaxation of a molecule in our DFT code, with the learned potential PET-MAD choosing the steps, 3 runs (2 to 5 atoms): 10 to 18 s each on 8 vCPUs (AMD EPYC).", "r²SCAN+rVV10 single point of a molecule in our DFT code, with a search for lower electronic states, 3 runs (2 to 5 atoms): 16 to 30 s each on 8 vCPUs (AMD EPYC, Intel Xeon).", "relaxations with the learned potential PET-MAD and D3(BJ) (84 atoms): 192 s on 8 vCPUs (AMD EPYC).", "search for the step's paths with the learned potential PET-MAD and D3(BJ) (84 atoms): 1,822 s on 16 vCPUs (AMD EPYC).", "starts for a second search with the learned potential PET-MAD and D3(BJ) (84 atoms): 194 s on 8 vCPUs (AMD EPYC).", "searches for saddles and their ends with a learned potential, and not DFT (84 atoms): 38 s on one shared H100.", "r²SCAN+rVV10 search for saddles and their ends in our DFT code, with the learned potential PET-MAD choosing the steps (84 atoms): 2,432 s on 16 vCPUs (AMD EPYC).", "first guesses at the step's saddles with the learned potential PET-MAD and D3(BJ) (84 atoms): 267 s on 16 vCPUs (AMD EPYC).", "relaxations with a learned potential, and not DFT (79 atoms): 8 s on one shared H100.", "checks of the proposed structures with the learned potential PET-MAD and D3(BJ) (84 atoms): 32 s on 8 vCPUs (AMD EPYC).", "rev-vdW-DF2 single point in our DFT code, with a search for lower electronic states, 2 runs (79 to 84 atoms): 32 to 77 s each on 16 vCPUs (AMD EPYC, Intel Xeon).", "RPBE single point in our DFT code, with a search for lower electronic states, 2 runs (79 to 84 atoms): 23 to 61 s each on 16 vCPUs (AMD EPYC, Intel Xeon).", "HSE06-D3(BJ) single point in our DFT code, with a search for lower electronic states (79 atoms): 232 s on 16 vCPUs (AMD EPYC).", "rev-vdW-DF2 single point of a molecule in our DFT code, with a search for lower electronic states (5 atoms): 13 s on 8 vCPUs (AMD EPYC).", "RPBE single point of a molecule in our DFT code, with a search for lower electronic states (5 atoms): 8 s on 8 vCPUs (AMD EPYC).", "HSE06-D3(BJ) single point of a molecule in our DFT code, with a search for lower electronic states (5 atoms): 15 s on 8 vCPUs (AMD EPYC).", "HSE06-D3(BJ) single point in our DFT code, with a search for lower electronic states (84 atoms): 20 s on one H200.", "rev-vdW-DF2 single points on 3 structures in our DFT code, with a search for lower electronic states (84 atoms): 102 s on 16 vCPUs (AMD EPYC).", "RPBE single points on 3 structures in our DFT code, with a search for lower electronic states (84 atoms): 101 s on 16 vCPUs (AMD EPYC).", "HSE06-D3(BJ) single points on 3 structures in our DFT code, with a search for lower electronic states (84 atoms): 952 s on 16 vCPUs (Intel Xeon).", "r²SCAN+rVV10 force constants by finite differences in our DFT code, 4 runs (79 to 84 atoms): 469 to 853 s each on 16 vCPUs (Intel Xeon).", "r²SCAN+rVV10 force constants by finite differences in our DFT code (5 atoms): 60 s on 8 vCPUs (AMD EPYC).", "single points of a molecule or a capped cluster in HSE06-D3(BJ), ωB97M-V, r²SCAN+rVV10, in a triple-zeta basis, in our DFT code, 7 runs (5 to 34 atoms): 4 to 44 s each on 8 vCPUs (AMD EPYC).", "CCSD(T) of a molecule or a capped cluster in a triple-zeta basis, with MP2 in a quadruple-zeta one, in our DFT code, 4 runs (19 to 24 atoms): 101 to 225 s each on 16 vCPUs (AMD EPYC, Intel Xeon).", "CCSD(T) of a molecule or a capped cluster in a triple-zeta basis, with MP2 in a quadruple-zeta one, in our DFT code (5 atoms): 5 s on 8 vCPUs (AMD EPYC).", "CCSD(T) of a molecule or a capped cluster in a triple-zeta basis, with MP2 in a quadruple-zeta one, in our DFT code, 2 runs (29 to 34 atoms): 266 to 287 s each on 32 vCPUs (AMD EPYC)."]}